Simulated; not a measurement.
{"formula": "C10H14N8O2", "space_group": "P-1", "property": "orbital make-up of the electronic states", "method": {"name": "r²SCAN+rVV10, with Löwdin's projections of the states", "program": "our DFT code", "known_error": "In our tests on 61 crystals, our DFT code and VASP agreed within 0.05 eV on a centre and 1 point on a share nine times in ten, but another choice of orbitals often changes a share by 10 to 60% of itself, and typically moves a centre by 0.1 eV, or by 0.3 for an early metal's d and 0.7 for a metal's p."}, "notes": ["Our DFT code projects the states on free atoms' orbitals, made orthogonal by Löwdin's method, and our own script averages over energy, so counts and shares are approximate.", "A shell's centre is the mean energy of the middle 80% of its filled states, over all its element's atoms, and its marks are the means around their 10% and 90% points. Its count includes its share of the bonds, so a formally empty shell has one too.", "What a shell has below the lowest energy that is counted, as in the 2s bands of N, O and F, is left out, so its count can be short.", "Energies are from the valence-band top, and states are counted down to −12 eV. A shell may have gaps between its marks, so its centre is a mean and needn't be a level. Weight in a distant band can pull a mark far out, and the centre too.", "The shares of the highest filled and the lowest empty state are means over any states that are degenerate with them. Those within 0.3 eV can differ, since a flatter band nearby can outweigh that state.", "The rest of the states lies in shells that aren't named, such as most elements' outer s, or in no orbital, as between the atoms."], "caution": "The crystal's structure or ground state is in some doubt; see the notes after the results.", "values": {"filled_shells": {"C 2p": {"electrons_per_atom": 2.3, "centre_eV": -5.99, "lower_mark_eV": -9.2, "upper_mark_eV": -2.5}, "H 1s": {"electrons_per_atom": 0.5, "centre_eV": -7.27, "lower_mark_eV": -9.6, "upper_mark_eV": -4.3}, "O 2p": {"electrons_per_atom": 5.0, "centre_eV": -4.45, "lower_mark_eV": -8.2, "upper_mark_eV": -2.2}, "N 2p": {"electrons_per_atom": 3.5, "centre_eV": -4.85, "lower_mark_eV": -9.3, "upper_mark_eV": -1.2}}, "shares_within_0.3_eV_of_the_valence_band_top_percent": {"N 2p": 78, "C 2p": 18, "O 2p": 1, "the rest": 3}, "shares_within_0.3_eV_of_the_conduction_band_bottom_percent": {"C 2p": 58, "N 2p": 38, "the rest": 4}, "shares_of_the_highest_filled_state_percent": {"N 2p": 77, "C 2p": 19, "O 2p": 1, "the rest": 3}, "shares_of_the_lowest_empty_state_percent": {"C 2p": 57, "N 2p": 39, "the rest": 4}}, "structure": {"cell": {"a": 5.927, "b": 7.199, "c": 7.406, "alpha": 103.78, "beta": 107.81, "gamma": 97.53}, "sites": [["C", "2i", 0.0346, 0.1679, 0.257], ["C", "2i", 0.0564, 0.7375, 0.4052], ["C", "2i", 0.1152, 0.6767, 0.2223], ["C", "2i", 0.1824, 0.9148, 0.7306], ["C", "2i", 0.2045, 0.2976, 0.4298], ["H", "2i", 0.074, 0.1351, 0.1213], ["H", "2i", 0.3228, 0.0204, 0.8588], ["H", "2i", 0.3815, 0.3616, 0.431], ["H", "2i", 0.3398, 0.3901, 0.0325], ["H", "2i", 0.3755, 0.7282, 0.0998], ["H", "2i", 0.4338, 0.8819, 0.3398], ["H", "2i", 0.3984, 0.5621, 0.813], ["O", "2i", 0.4678, 0.3286, 0.0947], ["N", "2i", 0.0403, 0.4712, 0.9222], ["N", "2i", 0.1598, 0.3488, 0.5981], ["N", "2i", 0.228, 0.8708, 0.5611], ["N", "2i", 0.3239, 0.7708, 0.2201]], "relaxed_in": "r²SCAN+rVV10", "starting_structure": "a measured one from the Crystallography Open Database"}, "ground_state": {"method": "r²SCAN+rVV10", "program": "our DFT code", "energy_above_hull_meV_per_atom": 188, "magnetic_order": "none"}, "notes_on_the_results": {"notes": ["The remaining notes are on the crystal's structure and ground state.", "Its volume ends 8% smaller than in the measured structure from which it began. The calculation leaves out thermal and zero-point expansion.", "In our tests on crystals of molecules, so narrow a gap in r²SCAN+rVV10 was typically 25 to 40% narrower than HSE06's, which may itself be too narrow."]}, "run_times": {"this_property": ["Our DFT code, r²SCAN+rVV10 single point with density of states (34 atoms, 80 k-points, 720-point k-mesh for the density of states): 65 s on 16 vCPUs (AMD EPYC)."]}}